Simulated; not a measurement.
{"formula": "Ba3Rh2O9", "space_group": "R-3c", "property": "refractive index and optical absorption", "method": {"name": "r²SCAN by independent particles, moved to HSE06's gap, without excitons, local fields, phonons or spin–orbit coupling", "program": "dft", "known_error": "We have no test on magnets, and in our tests on 54 other crystals with direct gaps over 1.2 eV, it missed the refractive index measured below the gap by 3% on average."}, "notes": ["The onsets share the error of HSE06's gap. In our one test on a magnet of a 4d or 5d metal HSE06's gap was about 2 eV wider than the measured one, and in 44 magnetic insulators of 3d metals it missed by 0.7 eV on average.", "Coordinates of k are in the reciprocal axes of the conventional cell.", "The remaining notes are on the crystal's structure and ground state.", "r²SCAN can choose the wrong magnetic order, or give one to a crystal that really has none."], "caution": "Some of these results are doubtful; see the notes after them.", "values": {"refractive_index_at_long_wavelengths": 2.6, "electronic_permittivity": 6.74, "refractive_index_at_589_nm": 3.33, "refractive_index_at_589_nm_by_polarisation": {"across c": 3.17, "along c": 3.64}, "birefringence_at_long_wavelengths": 0.047, "birefringence_at_589_nm": 0.469, "abbe_number": null, "onset_of_direct_absorption_at_1_per_μm_eV": 2.2, "onset_above_band_gap_eV": 0.02, "onset_of_direct_absorption_at_10_per_μm_eV": 2.28, "direct_absorption_at_589_nm_per_μm": 0, "efficiency_of_an_ideal_solar_cell_0.5_μm_thick_by_direct_absorption_percent": 18.6}, "structure": {"cell": {"a": 10.002, "c": 13.884}, "sites": [["Ba", "18e", 0.3337, 0, 0.25], ["Rh", "12c", 0, 0, 0.1494], ["O", "18e", 0.851, 0, 0.25], ["O", "36f", 0.0007, 0.1625, 0.4132]], "relaxed_in": "r²SCAN", "starting_structure": "a calculated one from the Alexandria database"}, "ground_state": {"method": "r²SCAN", "program": "dft", "energy_above_hull_meV_per_atom": 0, "magnetic_order": "antiferromagnetic"}, "notes_on_the_results": {"notes": ["Every transition is moved up by 1.11 eV, which makes the least direct gap 2.17 eV, as in HSE06. That is also its band gap.", "The transition across r²SCAN's least direct gap, at the zone-boundary point k = (0, 0.5, 1), is weak: its Kane energy 2|p|²/m is 0.02 eV, as a mean over polarisations (0.03 across c and 0.00 along c). No transition at that point up to 3.0 eV higher has a mean Kane energy of 1 eV.", "The polarisations' onsets lie close together: their spread, from where one reaches 1 per μm to where all do, is 0.03 eV.", "Up to 9 eV, the mean ε₂, smoothed by 0.1 eV, has 6 peaks, of which the lowest in energy and the most prominent are 10 at 2.5 eV, 7.6 at 3.1 eV, 7.7 at 6.1 eV and 5.7 at 7.6 eV.", "The mean index doesn't rise from 656 nm to 486, where it is 3.03 and 2.79, so it has no Abbe number.", "Sunlight (AM1.5G) offers 11.1 mA/cm² above the band gap of 2.17 eV, of which a film 500 nm thick on a mirror, with no reflection at its front, absorbs 10.8. With only the radiative loss of a perfect absorber with that gap, a film's efficiency would be 18.6%. That is as uncertain as the absorption near the edge.", "The shift exceeds the gap that it corrects, so the strength of the absorption near the edge is uncertain. Where that absorption is strong, the index is uncertain too, even at long wavelengths. In a magnet one shift for all transitions is crude, and those within an ion's own shell, which colour many such crystals, are missing.", "The remaining notes are on the crystal's structure and ground state.", "Without a U, the gap in r²SCAN of a compound with moments on an open d shell can be several times too narrow.", "The ground state leaves out spin–orbit coupling, which is strong on Rh, and can change or remove the moments, and with them the order and any gap."]}, "run_times": {"this_property": ["HSE06 single point with band energies (28 atoms, 3×3×3 k-mesh, bands at 3 k-points, spin-polarised): 2.3 min on 16 vCPUs (AMD EPYC).", "r²SCAN single point with independent-particle optics (28 atoms, 108 k-points, 253 bands, k·p interpolation between the k-points, spin-polarised): 90 s on 16 vCPUs (AMD EPYC).", "r²SCAN single point with independent-particle optics (28 atoms, 108 k-points, 1 k-point for the optics, 87 empty bands, spin-polarised): 58 s on 16 vCPUs (AMD EPYC).", "Together these used 77 vCPU-minutes."]}}